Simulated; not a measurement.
{"step": "SiHF2* → SiHF* + F*", "face": "NbSi₂(10-12)", "about": "Part of a network of reactions for the thermal atomic layer deposition of NbSi2 on itself. The slab was cut from the crystal at rev-vdW-DF2's lattice (a = 4.810, c = 6.607 Å), and is 7.6 Å thick, with its lowest 52% of atoms held and Si outermost. In rev-vdW-DF2 it had the lowest surface energy, by only 1 to 3%, of 24 endings of 6 low-index faces that aren't polar, each in its smallest cell, at chemical potentials midway between those of the film's equilibria with its two neighbouring solids. In rev-vdW-DF2's tests of this slab with Cl, CO and an adatom, a finer k-mesh than the energies' moved an energy of adsorption by up to 0.006 eV (0.5%), a wider cell (where the site was the same) by 0.01 eV (1.0%), and more held layers by 0.03 eV (2.5%), where the percentages are of those energies' mean size.", "method": "Plane-wave PAW DFT in our DFT code. rev-vdW-DF2 made the structures and vibrations, from starts that learned potentials proposed, and r²SCAN+rVV10, optB88-vdW and RPBE are single points on those structures. optB88-vdW is close kin to rev-vdW-DF2, so their agreement shows little, and RPBE has no dispersion, so it binds large fragments too weakly. A star marks what is adsorbed. Each fragment is alone in its cell on a clean face, where a film that grows is crowded and rough. Energies are electronic, with no zero-point energy unless they say so. The slab is Nb27Si60, with its lowest 45 atoms held, in a cell of 1.53 nm² by 22.5 Å, with a dipole correction. Its k-mesh is 2×2 shifted for structures and 3×3 shifted for energies, which are extrapolated from a Gaussian smearing of 0.2 eV. Each energy had a search for lower electronic states. rev-vdW-DF2's also tested for a magnet, and the other methods have spin only where it found one. Wavenumbers are with the slab held still, so by the reduced mass the stretch of a bond to one of its atoms is too low, by up to about half where that atom is much the lighter. Reactants and products are each at their lowest found, and apart, from runs that aren't among those timed here. Atoms count as bonded within 1.22 times the sum of their covalent radii plus 0.1 Å, and hollows of different stacking aren't told apart.", "search": "The learned potential PET-MAD began 18 scans and 40 guesses with the bonds half made, and refined the lowest, which it also tried at 24 other places. Another learned potential climbed from 32 copies of the lowest tops. DFT tried 3 of the lowest paths, and a lower one may exist. Moves between sites and conformers are taken to be faster than the step. One calculator jumped between all these structures, which is the likely cause of any warning on its trajectory's energy.", "known_errors": ["Against 15 barriers of small molecules on Ru, Rh, Ir and NiAl, derived from measurements (three are those of functionals that match molecular beams, one of them RPBE), the mean absolute error was 0.41 eV (46% of the mean size) in rev-vdW-DF2, 0.50 (55%) in r²SCAN+rVV10, 0.35 (39%) in optB88-vdW and 0.16 (18%) in RPBE. On average rev-vdW-DF2 put the 7 from the gas 0.56 eV (77%) too low, the 5 splittings on the surface 0.29 eV (31%) too low and the 3 recombinations 0.28 eV (22%) too high. In rev-vdW-DF2, 29 differences between them of over 0.2 eV (0.87 on average) were 58% off, and 86% had the right sign. So rev-vdW-DF2 missed our pass mark (0.2 eV and 25%, with differences under 50% off and 85% right in sign). RPBE met it. Trends between faces are barely tested. No measured case had a halogen, a precursor or a large ligand, or was on Mo or a silicide.", "A random 162 steps were searched again on PET-MAD alone, about three times as hard and from another seed. In rev-vdW-DF2 its top was over 0.1 eV lower (about 14% of a typical barrier) in 24, and that much higher in 11. Only 10 of the lower ones were converged saddles that lead to the products, and those were at most 0.5 eV lower.", "As a test of the program alone, VASP made r²SCAN+rVV10 single points on the same structures for 1099 steps of smaller fragments without spin. Its barriers differed from our DFT code's by a mean 0.004 eV (0.6% of their mean size), and by at most 0.03."], "outcome": "The top is a saddle that was converged on DFT's forces, with a negative curvature along its mode. DFT relaxations from its two sides gave the structures before and after it. Those could stop at 0.05 eV/Å, so either may be a shelf and no true minimum.", "top_above_the_reactants_eV": {"rev-vdW-DF2": 0.35, "r²SCAN+rVV10": 0.38, "optB88-vdW": 0.4, "RPBE": 0.45, "range": "0.10 eV, 25% of their mean size (0.05 eV without RPBE)"}, "reaction_energy_eV": {"rev-vdW-DF2": -0.07, "r²SCAN+rVV10": -0.1, "optB88-vdW": -0.1, "RPBE": 0.04, "range": "0.14 eV, of values near zero (0.03 eV without RPBE)", "signs": "differ, but only by RPBE's"}, "rates": {"about": "By transition-state theory, at kT/h over the highest in free energy of the top and the two sides, with no tunnelling, diffusion or count of equivalent paths. Where two fragments meet, a constant is per site, and is to be multiplied by both coverages. The adsorbate's atoms vibrate harmonically on a rigid slab, with imaginary modes and those under 50 cm⁻¹ raised to that, which understates the entropy of what is loosely bound.", "°C": [200, 300, 400], "forward": {"rev-vdW-DF2_zero_point_change_to_the_top_eV": -0.03, "rev-vdW-DF2_prefactor_over_the_top_at_300_°C_per_s": "2.0e+12", "log10_rate_constant_per_s": {"rev-vdW-DF2": [8.8, 9.5, 9.9], "r²SCAN+rVV10": [8.5, 9.2, 9.7], "optB88-vdW": [8.3, 9.0, 9.5], "RPBE": [7.8, 8.6, 9.1], "range": [1.0, 0.9, 0.8], "range_without_RPBE": [0.5, 0.5, 0.4]}}, "backward": {"rev-vdW-DF2_zero_point_change_to_the_top_eV": 0.0, "rev-vdW-DF2_prefactor_over_the_top_at_300_°C_per_s": "3.5e+12", "log10_rate_constant_per_s": {"rev-vdW-DF2": [8.1, 8.9, 9.4], "r²SCAN+rVV10": [7.5, 8.4, 9.0], "optB88-vdW": [7.2, 8.2, 8.8], "RPBE": [8.2, 8.9, 9.5], "range": [1.0, 0.7, 0.7], "range_without_RPBE": [0.9, 0.7, 0.6]}}}, "in_rev-vdW-DF2": {"apart": {"SiHF2*": "Si to 2 Nb and 1 Si; H to 1 Nb", "F*": "F to 1 Nb and 1 Si", "SiHF*": "Si to 2 Nb and 1 Si; H to 1 Nb"}, "along_the_path": {"before": {"eV_against_the_top_on_the_structures_mesh": -0.28, "parting_F1–Si2_Å": 1.64, "bonded": "Si to 2 Nb and 1 Si; H to 1 Nb"}, "top": {"eV_against_the_top_on_the_structures_mesh": 0.0, "parting_F1–Si2_Å": 2.02, "bonded": "F to 1 Si; Si to 2 Nb and 1 Si; H to 1 Nb"}, "after": {"eV_against_the_top_on_the_structures_mesh": -0.31, "parting_F1–Si2_Å": 3.21, "bonded": "F to 1 Si; Si to 2 Nb and 1 Si; H to 1 Nb"}}, "at_the_top": {"bonds_to_the_slab_Å": {"F1–Si(s)": [1.81], "Si2–Nb(s)": [2.58, 2.62], "Si2–Si(s)": [2.7], "H3–Nb(s)": [1.93]}, "own_bonds_Å": {"F1–Si2": 2.02, "Si2–H3": 1.63, "Si2–F4": 1.61}, "bader_charge_e": -0.88, "bader_charges_e": {"F1": -0.9, "Si2": 1.46, "H3": -0.6, "F4": -0.85}, "work_function_eV": {"clean": 4.98, "with_it": 5.1}, "d_band_centre_of_the_bonded_atoms_when_clean_eV": 0.6, "largest_move_of_a_slab_atom_Å": 0.14, "wavenumbers_cm-1": "130i 103 138 162 201 245 271 426 579 847 1382 1432", "structure_Å": "F1 0.00 0.00 1.12; Si2 -1.47 -1.28 0.60; H3 -0.27 -2.38 0.71; F4 -1.94 -1.28 2.13; Si(s) 0.92 0.13 -0.44; Nb(s) -2.97 -1.23 -1.49; Nb(s) 0.05 -2.44 -1.19; Si(s) -2.44 -3.60 -0.37"}}, "notes_on_the_results": {"doubts": ["SiHF* moves an atom of the slab by 1.15 Å, so it doesn't simply lie on the face as that was cut."]}, "run_times": ["a search for a fragment's poses with the learned potential PET-MAD (91 atoms): 232 s on 16 vCPUs (AMD EPYC).", "a search for a step's saddles with the learned potential PET-MAD (91 atoms): 431 s on 16 vCPUs (AMD EPYC).", "rev-vdW-DF2 search for a saddle and its ends in our DFT code, with the learned potential PET-MAD choosing the steps, 2 runs (91 atoms): 348 to 472 s each on 16 vCPUs (AMD EPYC).", "rev-vdW-DF2 relaxation of a slab in our DFT code (87 atoms): 33 s on 16 vCPUs (AMD EPYC).", "rev-vdW-DF2 single point on a slab in our DFT code, with a search for lower electronic states, 3 runs (87 to 91 atoms): 16 to 177 s each on 16 vCPUs (AMD EPYC).", "r²SCAN+rVV10 single point on a slab in our DFT code, with a search for lower electronic states, 2 runs (87 to 91 atoms): 106 to 126 s each on 16 vCPUs (AMD EPYC).", "optB88-vdW single point on a slab in our DFT code, with a search for lower electronic states, 2 runs (87 to 91 atoms): 36 to 40 s each on 16 vCPUs (AMD EPYC).", "RPBE single point on a slab in our DFT code, with a search for lower electronic states, 2 runs (87 to 91 atoms): 31 to 33 s each on 16 vCPUs (AMD EPYC).", "searches for saddles and their ends with a learned potential, and not DFT (91 atoms): 18 s on one shared H100.", "rev-vdW-DF2 force constants of an adsorbate by finite differences in our DFT code (91 atoms): 248 s on 16 vCPUs (AMD EPYC)."]}